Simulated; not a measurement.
{"formula": "Nb3Sn", "space_group": "Pm-3n", "property": "relaxed structure and ground state", "method": {"name": "PBE", "program": "dft", "in_general": "The crystal is relaxed with density functional theory in a plane-wave PAW code, using PBE, a GGA functional, with spin. DFT starts from a learned potential's guess (PET-MAD or PET-OMat) where that lies near the starting structure, and from the starting structure too where the guess goes far. A few collinear magnetic orders are tried wherever a moment survives, and the relaxation keeps the starting symmetry unless such an order lowers it. All this is at 0 K, for perfectly ordered crystals, without zero-point energy, spin–orbit coupling, a Hubbard U or long-range dispersion forces."}, "values": {"volume_Å3_per_atom": 18.81, "density_g_per_cm3": 8.77, "formation_energy_eV_per_atom": -0.17, "band_gap_eV": 0.0, "magnetic_order": "none"}, "structure": {"cell": {"a": 5.319}, "sites": [["Nb", "6c", 0.25, 0, 0.5], ["Sn", "2a", 0, 0, 0]], "relaxed_in": "PBE", "starting_structure": "a measured one from the Crystallography Open Database", "before_relaxation": {"space_group": "Pm-3n", "cell": {"a": 5.289}, "sites": [["Nb", "6c", 0.25, 0, 0.5], ["Sn", "2a", 0, 0, 0]]}}, "measured": ["Measured at an unlisted temperature: a = 5.289 Å (Transactions of the Metallurgical Society of AIME 230, 1494, 1964; COD 1523423). The relaxed volume is 1.7% larger."], "notes_on_the_results": {"notes": ["Relaxed Nb₃Sn: space group Pm-3n, 8 atoms in the primitive cell, 18.81 Å³ per atom, 8.77 g/cm³", "Neighbours: Nb has 10 Nb (2 at 2.66 and 8 at 3.26 Å) and 4 Sn at 2.97 Å. Sn has 12 Nb at 2.97 Å [icosahedron].", "Formation energy: −0.170 eV per atom, from bcc Nb (space group Im-3m) and grey Sn (space group Fd-3m).", "Magnetism: no moments. No lower state came from starting with parallel or opposed spins.", "Band gap (PBE): none, so it is a metal. The density of states at the Fermi level, averaged over about 0.1 eV, is 1.91 per eV per atom."]}, "run_times": {"this_calculation": ["The learned potential PET-MAD, first guess at the structure, which DFT may not use (8 atoms): 15 s on 4 vCPUs (AMD EPYC).", "PBE single point, 11 runs: from 2 s (8 atoms, 256 k-points, light settings) to 39 s (16 atoms, 128 k-points, spin-polarised, light settings) on 4 vCPUs (AMD EPYC), summing to 2.7 min.", "PBE relaxation (8 atoms, 256 k-points, 4 steps): 6 s on 4 vCPUs (AMD EPYC).", "PBE single point with band energies, 2 runs (8 atoms, 500 k-points, bands at 68 k-points): 6 s each on 4 vCPUs (AMD EPYC).", "Together these used 13 vCPU-minutes."]}}